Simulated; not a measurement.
{"formula": "PdNb3S6", "space_group": "P6_322", "property": "Bader charges", "method": {"name": "r²SCAN, with Bader's analysis of the density", "program": "our DFT code", "known_error": "In our tests on over 100 crystals, our DFT code's and VASP's mean charges of an element differed by 0.01 e in the median, and by about 0.3 e at most, in perchlorates, where our DFT code's match a calculation with all the electrons."}, "notes": ["A Bader charge is not an oxidation state: in a salt it's usually smaller, and in an alloy it also counts how the atoms share the space.", "Our own script averages the atoms' charges, and gives any maximum of the density on a bond between two like atoms of a non-metal or metalloid to those atoms.", "Electrons between the atoms, as in an electride, count as an atom's unless the density has a maximum there."], "caution": "The crystal's structure or ground state is in some doubt; see the notes after the results.", "structure": {"cell": {"a": 5.83, "c": 12.343}, "sites": [["Pd", "2c", "1/3", "2/3", 0.25], ["Nb", "2a", 0, 0, 0], ["Nb", "4f", "1/3", "2/3", 0.5023], ["S", "12i", 0.0047, 0.3331, 0.6255]], "relaxed_in": "r²SCAN", "starting_structure": "a calculated one from the Open Quantum Materials Database"}, "values": {"mean_charges_e": {"Pd": 0.44, "Nb": 1.62, "S": -0.89}, "mean_basin_volumes_Å3": {"Pd": 15.5, "Nb": 13.0, "S": 21.2}}, "ground_state": {"method": "r²SCAN", "program": "our DFT code", "energy_above_hull_meV_per_atom": 5, "magnetic_order": "antiferromagnetic", "kind_of_order_is_decided_in_this_method": false}, "notes_on_the_results": {"notes": ["The remaining notes are on the crystal's structure and ground state.", "The magnetic order is undecided, since the lowest states are too close to rank with confidence. Only some starts reach its moments, and DFT often gives such a metal moments that the real one lacks, so this one's may not be real."]}, "run_times": {"this_property": ["Our DFT code, r²SCAN single point with Bader charges (40 atoms, 162 k-points, spin-polarised): 2.4 min on 16 vCPUs (AMD EPYC)."]}}